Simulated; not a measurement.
{"formula": "Na2TlNpS4", "space_group": "P2/m", "property": "magnetic ground state among collinear orders", "method": {"name": "r²SCAN", "program": "dft", "known_error": "On compounds of Ce, Yb and the actinides in our tests, it told rightly whether a magnet has a net moment or is an antiferromagnet in 29 of 41, and gave moments to 30 of 43 that have no magnetic order."}, "notes": ["The moments are spins alone, and a site's is that within a sphere whose radius is about 0.4 of its atom's shortest bond.", "A label such as S1 counts that element's sites, in the structure's order.", "The values with spin–orbit coupling rest on a further run, with no atom moved and the spins started along c. All the others leave it out. A small change in an actinide's spin doesn't show that the coupling matters little.", "A partly filled 5f shell has several states in r²SCAN, and a calculation can end in one that is up to 0.1 eV per atom above the lowest, with another gap and another ranking of the magnetic orders.", "The moments on neptunium are the spins alone, without the orbital moment, which opposes the spin and is usually as large or larger. The real moments on neptunium, and their order, may be quite different, or they may vanish.", "The fillings of the 5f orbitals in these states weren't compared, so some of the difference between them may not be a coupling of the spins.", "r²SCAN puts the filled 5f levels of neptunium too high and the empty ones too low, so the real gap may be much wider than r²SCAN's."], "caution": "Some of these results are doubtful; see the notes after them.", "structure": {"cell": {"a": 6.916, "b": 4.058, "c": 7.423, "beta": 110.64}, "sites": [["Na", "1a", 0, 0, 0], ["Na", "1f", 0, 0.5, 0.5], ["Tl", "1e", 0.5, 0.5, 0], ["Np", "1g", 0.5, 0, 0.5], ["S", "2m", 0.2749, 0, 0.7079], ["S", "2n", 0.267, 0.5, 0.2775]], "relaxed_in": "r²SCAN", "starting_structure": "a calculated one from the Alexandria database"}, "values": {"magnetic_order": "antiferromagnetic", "kind_of_order_is_decided_in_this_method": true, "net_moment_μB_per_formula_unit": 0.0, "site_moments_μB": {"Np": [2.67, -2.67], "S1": [0.16, -0.16], "S2": [0.09, -0.09]}, "with_spin_orbit": {"sizes_of_spin_moments_μB": {"Np": 2.48, "S": 0.11}}, "without_it_on_the_same_k_points": {"sizes_of_spin_moments_μB": {"Np": 2.67, "S": 0.13}}, "list_of_orders": [{"order": "the ground state's order (spins opposed in none of the Np–Np pairs at 4.06 Å, half at 6.92 Å and all at 7.55 Å)", "energy_meV_per_magnetic_atom": -25}, {"order": "spins opposed in none of the Np–Np pairs at 4.06 Å, all at 6.92 Å and all at 7.55 Å", "energy_meV_per_magnetic_atom": -25}, {"order": "spins opposed in none of the Np–Np pairs at 4.06 Å, none at 6.92 Å and all at 7.55 Å", "energy_meV_per_magnetic_atom": -25}, {"order": "spins opposed in all of the Np–Np pairs at 4.06 Å, all at 6.92 Å and all at 7.55 Å", "energy_meV_per_magnetic_atom": -4.9}, {"order": "parallel spins", "energy_meV_per_magnetic_atom": 0}]}, "ground_state": {"method": "r²SCAN", "program": "dft", "energy_above_hull_meV_per_atom": 96}, "notes_on_the_results": {"notes": ["By their coarse meshes of k-points, the list's energies can be several meV off.", "Spins are parallel out to 4.06 Å, and opposed in half of the Np–Np pairs at 6.92 Å and in all at 7.42 Å. The spins form (1 0 −2) layers 3.6 Å apart, two up and two down.", "This is the lowest state found from ten collinear starts. The list's distances and energies, per Np, are from rougher runs with fewer k-points, on the structure relaxed from parallel spins. With the two compared states relaxed and with the full k-points, this state lies 32 meV per Np below parallel spins. The list leaves out further states, from −4.4 up.", "The ground state's band edges weren't searched for again with spin–orbit coupling, so its gap with that may be too wide."]}}